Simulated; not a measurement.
{"formula": "Co3Ga2Ge2", "space_group": "Immm", "property": "surface energy and work function", "of": {"face": "(0 0 1)", "termination": "half a plane of Co, with Ga at 1.32 Å beneath it as cut"}, "method": {"name": "r²SCAN on a slab", "program": "dft", "known_error": "In our r²SCAN tests on four faces of Fe and Ni, work functions were 0.25 to 1.0 eV too low, and Fe's mean surface energy matched measurement; other magnets' are untested."}, "notes": ["The slab was started in the crystal's magnetic order, and no other was tried at the face.", "The surface stress is rough: in our test on one face of a metal, it went from 0.8 to 1.9 N/m with the mesh and the thickness.", "The moments are sizes, for each element's outermost atoms, however deep those lie. Each is within a sphere whose radius is about 0.4 of its atom's shortest bond, so a change in that bond at the face changes the value by that alone.", "The cut leaves half of one plane on each side, and a face that ends in a whole plane can have very different values.", "The slab is bare and stoichiometric. A learned potential (PET-OMat) chose its cut and starting positions, from which r²SCAN relaxed it. A reconstruction may have been missed, and no other thickness was tried.", "The remaining notes are on the crystal's structure and ground state.", "r²SCAN puts the magnetic metals Cr, Fe and Co too low in energy beside many of their compounds, so one that has been made can seem unstable, most of all where that element is among its competing phases.", "r²SCAN can give a metal moments that are too large, or that the real one lacks, and can choose the wrong order."], "structure": {"cell": {"a": 3.947, "b": 4.059, "c": 11.35}, "sites": [["Co", "2a", 0, 0, 0], ["Co", "4i", 0, 0, 0.2396], ["Ga", "4j", 0.5, 0, 0.3833], ["Ge", "4j", 0.5, 0, 0.1244]], "relaxed_in": "r²SCAN", "starting_structure": "a calculated one from the Alexandria database", "slab": {"atoms": 28, "thickness_A": 11.4, "surface_cell": {"a": 5.66, "b": 5.66, "gamma": 88.4}}}, "values": {"surface_energy_J_per_m2": 1.71, "work_function_eV": 4.24, "tensile_surface_stress_averaged_over_directions_N_per_m": 0.5, "outer_atoms_move_out_from_slab_middle_A": {"Co": -0.18}, "moment_within_spheres_of_topmost_atoms_μB": {"Co": 1.21}, "their_moment_within_spheres_in_the_crystal_μB": {"Co": 0.0}}, "ground_state": {"method": "r²SCAN", "program": "dft", "energy_above_hull_meV_per_atom": 57, "magnetic_order": "ferromagnetic"}, "notes_on_the_results": {"notes": ["The cut breaks 12.5 Co–Ga (2.42 Å), 12.5 Co–Ge (2.43 Å), 6.2 Co–Co (2.72 Å), 6.2 Ga–Ga (2.65 Å) and 6.2 Ge–Ge (2.82 Å) bonds per nm², for the two new faces together.", "Another cut of this face gives 1.68 J/m², as the mean of its two sides."]}, "run_times": {"this_property": ["The learned potential PET-OMat, first guess at the structure, which DFT may not use (7 atoms): 9 s on 4 vCPUs (AMD EPYC).", "The learned potential PET-OMat, screening and relaxations of candidate slabs, 3 runs (at most 96 atoms): from 37 s (1 face) to 3.9 min (13 faces) on 16 vCPUs, summing to 5.6 min.", "r²SCAN relaxation in a fixed cell, 4 runs (spin-polarised, cell with vacuum): from 42 s (14 atoms, 90 k-points, 4 steps) to 2.0 min (21 atoms, 81 k-points, 7 steps) on 16 vCPUs (AMD EPYC), summing to 5.9 min.", "r²SCAN single point, 8 runs (spin-polarised): from 43 s (7 atoms, 3,528 k-points) to 90 s (21 atoms, 196 k-points, cell with vacuum) on 16 vCPUs (AMD EPYC), summing to 9.4 min.", "Together these used 5.6 vCPU-hours.", "These runs were for 4 cuts of its faces together."]}}